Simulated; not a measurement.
{"fragment": "CH3NCH", "formula": "C2H4N", "face": "Al₃Sc(111)", "about": "Part of a network of reactions for the thermal atomic layer deposition of Al3Sc on itself. The slab was cut from the crystal at rev-vdW-DF2's lattice (a = 4.094 Å), and is 7.3 Å thick, with its lowest 50% of atoms held and Al and Sc outermost. In rev-vdW-DF2 it had the lowest surface energy of 9 endings of 5 low-index faces that aren't polar, each in its smallest cell, at chemical potentials midway between those of the film's equilibria with its two neighbouring solids. In rev-vdW-DF2's tests of this slab with Cl, CO and an adatom, a finer k-mesh than the energies' moved an energy of adsorption by up to 0.03 eV (2.3%), a wider cell (where the site was the same) by 0.04 eV (2.8%), and more held layers by 0.11 eV (7.6%), where the percentages are of those energies' mean size.", "method": "Plane-wave PAW DFT. rev-vdW-DF2 made the structures and vibrations, from starts that learned potentials proposed, and r²SCAN+rVV10, optB88-vdW and RPBE are single points on those structures. optB88-vdW is close kin to rev-vdW-DF2, so their agreement shows little, and RPBE has no dispersion, so it binds large fragments too weakly. A star marks what is adsorbed. Each fragment is alone in its cell on a clean face, where a film that grows is crowded and rough. Energies are electronic, with no zero-point energy unless they say so. The slab is Al48Sc16, with its lowest 32 atoms held, in a cell of 1.16 nm² by 25 Å, with a dipole correction. Its k-mesh is 2×2 shifted for structures and 3×3 shifted for energies, which are extrapolated from a Gaussian smearing of 0.2 eV. Each energy had a search for lower electronic states. rev-vdW-DF2's also tested for a magnet, and the other methods have spin only where it found one. Free molecules and solids were relaxed in rev-vdW-DF2 too, in cells and meshes of their own, and each method has one cutoff for them and the slab. Atoms count as bonded within 1.22 times the sum of their covalent radii plus 0.1 Å, and hollows of different stacking aren't told apart. Wavenumbers are with the slab held still, so by the reduced mass the stretch of a bond to one of its atoms is too low, by up to about half where that atom is much the lighter.", "search": "The learned potential PET-MAD relaxed 112 starts, which were made by docking it at random sites. It then tried 64 changes to the lowest. Another learned potential relaxed 144 more starts. DFT relaxed 5 of the proposed structures.", "known_errors": ["Against 9 binding energies of H, O and small molecules on Ru, Rh and Ir, derived from measurements, the mean absolute error was 0.33 eV (29% of the mean size) in rev-vdW-DF2, 0.49 (43%) in r²SCAN+rVV10, 0.33 (29%) in optB88-vdW and 0.29 (25%) in RPBE. In rev-vdW-DF2, all of them were too strong. RPBE's error is mostly that of NH₃ and two alkanes, which it binds too weakly or not at all. In rev-vdW-DF2, 7 differences between them of over 0.2 eV (0.61 on average) were 25% off, and 100% had the right sign. So rev-vdW-DF2 missed our pass mark (0.2 eV and 25%, with differences under 50% off and 85% right in sign). Trends between faces are barely tested. No measured case had a halogen, a precursor or a large ligand, or was on Mo or a compound.", "A random 75 early fragments were searched again, about three times as hard and from another seed. In rev-vdW-DF2 that found a state over 0.1 eV lower (3% of a mean formation energy) in 6 of them, by at most 0.8 eV. The larger ones among them had had about 50 to 65 starts on PET-MAD, where later ones have 112."], "first_starts_that_became_something_else_on_PET-MAD": {"CH3NC* + H*": 1}, "formation_energy_eV": {"reaction": "2 CH4(g) + NH3(g) → CH3NCH* + 3.5 H2(g)", "rev-vdW-DF2": 1.6, "r²SCAN+rVV10": 1.89, "optB88-vdW": 1.5, "RPBE": 2.69, "range": "1.19 eV, 62% of their mean size (0.39 eV without RPBE)", "signs": "agree"}, "in_rev-vdW-DF2": {"bonded": "C to 1 Al and 1 Sc; N to 1 Al and 1 Sc", "bonds_to_the_slab_Å": {"C1–Al(s)": [1.98], "C1–Sc(s)": [2.39], "N3–Al(s)": [1.96], "N3–Sc(s)": [2.35]}, "own_bonds_Å": {"C1–H2": 1.1, "C1–N3": 1.37, "N3–C4": 1.47, "C4–H5": 1.1, "C4–H6": 1.1, "C4–H7": 1.1}, "bader_charge_e": -1.49, "bader_charges_e": {"C1": -0.44, "H2": 0.03, "N3": -1.43, "C4": 0.31, "H5": 0.01, "H6": 0.01, "H7": 0.02}, "work_function_eV": {"clean": 4.43, "with_it": 4.01}, "d_band_centre_of_the_bonded_atoms_when_clean_eV": 1.95, "largest_move_of_a_slab_atom_Å": 0.19, "wavenumbers_cm-1": "110 165 174 241 279 351 377 612 653 931 1081 1089 1219 1237 1397 1420 1439 2909 2965 2974 3000", "poses_and_their_eV_above_it_on_the_structures_mesh": [["C to 1 Al and 1 Sc; N to 1 Al and 1 Sc", 0.0], ["C to 2 Al and 1 Sc; N to 1 Sc", 0.37], ["C to 2 Al and 1 Sc; N to 2 Al and 1 Sc", 0.46], ["C to 2 Al and 1 Sc; N to 1 Sc", 0.51]], "structure_Å": "C1 0.00 0.00 1.43; H2 -0.04 0.59 2.36; N3 0.73 -1.16 1.46; C4 1.37 -1.55 2.73; H5 2.01 -2.43 2.58; H6 1.99 -0.73 3.13; H7 0.59 -1.80 3.48; Sc(s) 1.77 0.17 -0.16; Al(s) -1.22 0.27 -0.11; Al(s) 0.32 -2.41 0.02"}, "run_times": ["a search for a fragment's poses with the learned potential PET-MAD (71 atoms): 486 s on 16 vCPUs (AMD EPYC).", "relaxations with a learned potential, and not DFT (71 atoms): 37 s on one shared H100.", "rev-vdW-DF2 relaxation of a slab, 6 runs (64 to 71 atoms): 17 to 186 s each on 16 vCPUs (AMD EPYC, Intel Xeon).", "rev-vdW-DF2 single point on a slab, with a search for lower electronic states, 3 runs (64 to 71 atoms): 14 to 184 s each on 16 vCPUs (AMD EPYC).", "r²SCAN+rVV10 single point on a slab, with a search for lower electronic states, 2 runs (64 to 71 atoms): 59 to 116 s each on 16 vCPUs (AMD EPYC).", "optB88-vdW single point on a slab, with a search for lower electronic states, 2 runs (64 to 71 atoms): 23 to 47 s each on 16 vCPUs (AMD EPYC).", "RPBE single point on a slab, with a search for lower electronic states, 2 runs (64 to 71 atoms): 12 to 28 s each on 16 vCPUs (AMD EPYC).", "rev-vdW-DF2 force constants of an adsorbate by finite differences in the DFT code, 2 runs (71 atoms): 205 to 343 s each on 16 vCPUs (AMD EPYC)."]}